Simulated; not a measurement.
{"formula": "NbCo4Ag", "space_group": "F-43m", "property": "optical response and colour of a metal", "method": {"name": "r²SCAN", "program": "dft", "known_error": "In our tests on 21 metals, its reflectance near 633 nm missed the measured one by 4 percentage points in the median, but by 19 to 28 in copper, TiN and AuAl₂, and in an earlier test by 38 in VN."}, "notes": ["The spectrum is that of independent particles, without local fields or spin–orbit coupling. The free electrons' damping isn't calculated, but taken as 0.1 eV. The transitions between bands are smeared by 0.1 eV, and their lifetimes, which would smooth peaks and dips, are left out.", "A reflectance is a flat surface's at normal incidence, and the colour is that of its mirror reflection in daylight. They and ε are means over polarisations. The film is free-standing and has that mean ε, and the sunlight is AM1.5G. The sphere is far smaller than the wavelength, and a value for a range is a mean over photon energy. The dip is the lowest clear local minimum from 390 to 750 nm, and its place is only rough.", "These are the figures of the magnetic order that is given, and can change much with that order. The plasma energy and colour can be far off if the moments are false.", "The lowest plasmon is taken as the first energy at which ε₁ rises through zero with an ε₂ under 2, or under 5 if that zero is sharp.", "The remaining notes are on the crystal's structure and ground state.", "r²SCAN puts the magnetic metals Cr, Fe and Co too low in energy beside many of their compounds, so one that has been made can seem unstable, most of all where that element is among its competing phases.", "r²SCAN can give a metal moments that are too large, or that the real one lacks, and can choose the wrong order."], "values": {"unscreened_plasma_energy_of_free_electrons_eV": 3.37, "lowest_plasmon_eV": null, "interband_onset_eV": null, "reflectance_percent": {"450 nm": 59, "550 nm": 57, "633 nm": 60, "650 nm": 61}, "permittivity_at_633_nm": {"ε1": -3.2, "ε2": 26}, "dip_in_reflectance": {"wavelength_nm": 500, "reflectance_percent": 52}, "interband_ε2": {"0.5 eV": 94, "0.75 eV": 51, "1 eV": 45, "1.25 eV": 44, "1.5 eV": 35, "2 eV": 25, "3 eV": 19, "5 eV": 8.6}, "plasmonic_quality_−ε1/ε2_at_633_nm": 0.12, "colour_CIELAB": {"L*": 80, "a*": 4, "b*": -1, "C*": 4}, "sunlight_absorbed_by_an_opaque_piece_percent": 38, "daylight_through_a_10_nm_film_percent": 19, "absorption_of_a_small_sphere_in_water_um2_per_um3": {"400 to 700 nm": 11, "700 to 1350 nm": 3.8}, "mean_interband_ε2_from_800_to_2500_nm": 50}, "structure": {"cell": {"a": 6.757}, "sites": [["Nb", "4a", 0, 0, 0], ["Co", "16e", 0.6256, 0.6256, 0.6256], ["Ag", "4c", 0.25, 0.25, 0.25]], "relaxed_in": "r²SCAN", "starting_structure": "a calculated one from the Alexandria database"}, "ground_state": {"method": "r²SCAN", "program": "dft", "energy_above_hull_meV_per_atom": 114, "magnetic_order": "ferrimagnetic"}, "notes_on_the_results": {"notes": ["The mean ε₁ first rises through zero at 0.86 eV, but with an ε₂ of 45 that is too damped to count as a plasmon. The mean ε has no plasmon up to 24 eV.", "The mean ε₂ of the transitions between bands is already over 1 at 0.3 eV, the lowest energy that is looked at, so no onset is given.", "The absorption of a small sphere of it in water has no strong, clear peak between 0.5 and 5 eV, but rises to 60 μm² per μm³ by 5 eV. The sphere's plasmon needs ε₁ near −3.5 and a small ε₂."]}, "run_times": {"this_property": ["r²SCAN single point with independent-particle optics (6 atoms, 12×12×12 k-mesh, 104 bands, k·p interpolation between the k-points, spin-polarised): 2.4 min on 4 vCPUs (Intel Xeon)."]}}